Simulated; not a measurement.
{"formula": "In3AlF6", "space_group": "Fm-3m", "property": "orbital make-up of the electronic states", "method": {"name": "r²SCAN, with Löwdin's projections of the states", "program": "our DFT code", "known_error": "In our tests on 61 crystals, our DFT code and VASP agreed within 0.05 eV on a centre and 1 point on a share nine times in ten, but another choice of orbitals often changes a share by 10 to 60% of itself, and typically moves a centre by 0.1 eV, or by 0.3 for an early metal's d and 0.7 for a metal's p."}, "notes": ["Our DFT code projects the states on free atoms' orbitals, made orthogonal by Löwdin's method, and our own script averages over energy, so counts and shares are approximate.", "A shell's centre is the mean energy of the middle 80% of its filled states, over all its element's atoms, and its marks are the means around their 10% and 90% points. Its count includes its share of the bonds, so a formally empty shell has one too.", "What a shell has below the lowest energy that is counted, as in the 2s bands of N, O and F, is left out, so its count can be short.", "Energies are from the valence-band top, and states are counted down to −12 eV, or −17 for In 5s. A shell may have gaps between its marks, so its centre is a mean and needn't be a level. Weight in a distant band can pull a mark far out, and the centre too.", "The shares of the highest filled and the lowest empty state are means over any states that are degenerate with them. Those within 0.3 eV can differ, since a flatter band nearby can outweigh that state.", "The rest of the states lies in shells that aren't named, such as most elements' outer s, or in no orbital, as between the atoms.", "These states are calculated without spin–orbit coupling, which would split In 5p.", "The remaining notes are on the crystal's structure and ground state.", "The gap of a halide in r²SCAN is typically 25 to 35% too narrow, by our tests."], "values": {"filled_shells": {"In 5s": {"electrons_per_atom": 1.8, "centre_eV": -2.02, "lower_mark_eV": -5.6, "upper_mark_eV": -0.1}, "In 5p": {"electrons_per_atom": 0.5, "centre_eV": -4.36, "lower_mark_eV": -5.9, "upper_mark_eV": -0.9}, "Al 3p": {"electrons_per_atom": 0.5, "centre_eV": -5.6, "lower_mark_eV": -6.1, "upper_mark_eV": -3.6}, "F 2p": {"electrons_per_atom": 5.6, "centre_eV": -4.39, "lower_mark_eV": -6.1, "upper_mark_eV": -3.0}}, "shares_within_0.3_eV_of_the_valence_band_top_percent": {"In 5s": 68, "F 2p": 20, "In 5p": 8, "Al 3p": 1, "the rest": 4}, "shares_within_0.3_eV_of_the_conduction_band_bottom_percent": {"In 5p": 82, "F 2p": 7, "In 5s": 2, "the rest": 8}, "shares_of_the_highest_filled_state_percent": {"In 5s": 92, "F 2p": 5, "the rest": 4}, "shares_of_the_lowest_empty_state_percent": {"In 5p": 84, "F 2p": 7, "the rest": 9}}, "structure": {"cell": {"a": 8.784}, "sites": [["In", "4a", 0, 0, 0], ["In", "8c", 0.25, 0.25, 0.25], ["Al", "4b", 0.5, 0.5, 0.5], ["F", "24e", 0.2937, 0, 0]], "relaxed_in": "r²SCAN", "starting_structure": "a calculated one from the Alexandria database"}, "ground_state": {"method": "r²SCAN", "program": "our DFT code", "energy_above_hull_meV_per_atom": 113, "magnetic_order": "none"}, "run_times": {"this_property": ["Our DFT code, r²SCAN single point with density of states (10 atoms, 5×5×5 k-mesh, 11×11×11 k-mesh for the density of states): 5 s on 16 vCPUs (AMD EPYC)."]}}